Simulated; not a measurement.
{"formula": "AgIn3P2Se2", "space_group": "P-4m2", "property": "point defect", "of": {"defect": "N on Se's site"}, "method": {"name": "r²SCAN+rVV10 supercell at one k-point, searched from several starting structures in PBEsol, corrected for its size, and set against HSE06's band edges", "program": "VASP 6.6.1, with our DFT code for the band edges and the permittivity, and pydefect 0.10.1 for the correction", "known_error": "Twenty-four acceptors' levels were 0.26 eV from measured ones on average, and mostly too deep; formation energies were 0.5 eV off for Schottky and Frenkel pairs, nearly all in halides, and a like calculation of neutral oxygen vacancies was 0.8 eV off."}, "notes": ["Charges from +1 to −1 were calculated, in a supercell of 64 atoms whose images lie 11.8 Å apart. There, at one mean-value k-point, away from Γ, VASP relaxed nine defect structures with PBEsol, and then, with r²SCAN+rVV10, the best at each charge that the defect held. A relaxation stops, often at its first step in the second functional, once it is predicted to gain under 4 meV more in the first or 8 meV in the second, and that gain is counted. One that runs out of steps may have up to 50 meV left. The size correction (after Kumagai and Oba) uses a static permittivity of 10.3 to 11.2 by axis, from our DFT code's perturbation theory with r²SCAN. That functional gives this crystal a direct gap of only 0.47 eV, so the permittivity is a rough one, from a coarse k-mesh that avoids the points of high symmetry.", "N₂ is taken as no richer than at 1000 K and 1 bar, and all else is at 0 K.", "The remaining notes are on the crystal's structure and ground state.", "r²SCAN+rVV10 puts Cu's and Ag's filled d levels too high, so such a compound's gap is typically 0.6 to 1.1 eV too narrow, and can close."], "caution": "Some of these results are doubtful; see the notes after them.", "structure": {"cell": {"a": 4.175, "c": 12.172}, "sites": [["Ag", "1a", 0, 0, 0], ["In", "1d", 0, 0, 0.5], ["In", "2f", 0.5, 0.5, 0.2597], ["P", "2g", 0, 0.5, 0.3795], ["Se", "2g", 0, 0.5, 0.8686]], "relaxed_in": "r²SCAN+rVV10", "starting_structure": "a calculated one, made by putting other elements into a structure from the Materials Project or the Crystallography Open Database and relaxing it with the learned potential PET-OMat"}, "values": {"host_band_gap_eV": 0.94, "stable_charges": [0, -1], "transition_levels": [{"charges": "0/-1", "above_valence_band_eV": 0.65, "below_conduction_band_eV": 0.29}], "formation_energy_with_fermi_level_at_valence_band_top_eV": {"+1": 3.71, "0": 3.08, "-1": 3.73}, "formation_energy_with_fermi_level_in_mid_gap_eV": 3.08, "growth_for_these_energies": {"favours_the_defect": "most", "chemical_potentials_from_elements_at_0_K_eV": {"N": -1.03, "Se": -0.7}, "in_equilibrium_with": ["the phases into which the crystal would decompose, in its place", "elemental Ag", "N₂ gas at 1000 K and 1 bar", "solid AgP₂ from the Materials Project", "solid InP from the Materials Project", "solid AgIn₅Se₈ (structure by analogy)"]}, "unpaired_electrons": {"0": 1, "-1": 0}, "capture_of_a_carrier": {"charge_before": -1, "captures": "hole", "zero_phonon_line_eV": 0.65, "relaxation_energy_eV": 0.11, "mean_phonon_energy_meV": null, "huang_rhys_factor": null, "classical_barrier_to_nonradiative_capture_eV": null, "emission_peak_if_radiative_eV": 0.53, "emission_width_at_300_K_eV": 0.18}}, "ground_state": {"method": "r²SCAN+rVV10", "program": "our DFT code", "energy_above_hull_meV_per_atom": 12, "magnetic_order": "none"}, "notes_on_the_results": {"notes": ["Aligned by the mean electrostatic potential, HSE06's valence-band top lies 0.33 eV below r²SCAN+rVV10's, and its conduction-band bottom 0.18 eV above r²SCAN+rVV10's, whose gap is 0.43 eV with the supercell's settings. Unless it is said below, a deep level stays put while those edges move, so its depth changes by that edge's shift.", "At a charge of −1, it has 2 In at 2.11 Å and 2 Ag at 2.20 Å, where Se had 2 In at 2.61 Å and 2 Ag at 2.63 Å, and lies 0.3 Å off the site. At a charge of 0, with one unpaired electron and 36% of the atoms' spin on one N, it has 2 In at 2.15 Å and 2 Ag at 2.19 Å, where Se had 2 In at 2.61 Å and 2 Ag at 2.63 Å, and lies 0.4 Å off the site, and 2 Ag atoms have moved 0.7 Å towards the defect's site.", "These energies put the crystal 12 meV per atom above its competing phases of other formulas, which is within the functional's error, so it is taken as level with them, which narrows the chemical potentials' range or fixes them.", "At a charge of −1 the defect can capture a hole from the valence-band top, which frees 0.65 eV. The atoms then move, by 1.9 amu^½ Å in mass-weighted distance, and give 0.11 eV to phonons, so the emission peaks at 0.53 eV. Of that relaxation, 0.04 eV is the correction for the cell's size, mostly for the ions' polarisation beyond it. The motion and its forces are only those within the cell. They relax too little within the cell for the phonons' energy to be told from noise, but by a classical estimate the band is 0.18 eV wide at half its height at 300 K. As it came, that energy is 26 meV, for a Huang–Rhys factor of 4.4, which is only for information. The two states' parabolas cross 0.62 eV up, which is the classical barrier to capture without light. Any error in HSE06's gap passes into these energies. With so little relaxation the barrier can't be told from noise either. In our tests in GaN, this method's emission peaks were 0.15 to 0.9 eV too low.", "At a charge of +1, where it isn't stable, the last carriers may be the band's own, which only so small a cell holds near the defect. Only the nearest neighbours are listed, so longer bonds may be left out."]}, "run_times": {"this_property": ["Our DFT code, r²SCAN single point, 2 runs (8 atoms): 8 s (50 k-points) and 14 s (243 k-points) on 4 vCPUs (AMD EPYC).", "Our DFT code, r²SCAN single point with band energies, 2 runs (8 atoms, 128 k-points): 12 s (bands at 3 k-points) and 20 s (bands at 78 k-points) on 4 vCPUs (AMD EPYC).", "Our DFT code, HSE06 single point, 2 runs (8 atoms, 147 k-points): 49 to 68 s each on 16 vCPUs (AMD EPYC).", "Our DFT code, r²SCAN single point with band energies (8 atoms, 147 k-points, bands at 4 k-points): 12 s on 4 vCPUs (AMD EPYC).", "Our DFT code, r²SCAN DFPT permittivity and Born charges with their ground state (8 atoms, 36 k-points): 3.8 min on 4 vCPUs (AMD EPYC).", "Our DFT code, r²SCAN DFPT Γ-point phonons with their ground state (8 atoms, 36 k-points): 12 min on 4 vCPUs (AMD EPYC).", "pydefect, finite-size charge corrections, 16 runs: 2 to 4 s each on 4 vCPUs (AMD EPYC), summing to 47 s.", "Its runs, timed or not, include those on the perfect crystal, and any on an element, but not those behind its hull of competing phases."]}}